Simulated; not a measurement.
{"formula": "Cd12Ge17B8O58", "space_group": "P-4", "property": "the band gap as a Kohn–Sham gap plus an explicit derivative discontinuity", "method": {"name": "the GLLB-SC potential, starting from the crystal as relaxed in r²SCAN", "program": "GPAW 26.7.0", "run_in": "GLLB-SC", "in_general": "Kuisma and colleagues' potential (2010) models exact exchange, and jumps when an electron is added. It runs self-consistently on the ground state's structure, in any antiferromagnetic order, without spin–orbit coupling. Against measured gaps (Tran and Blaha's list, 2017), at measured cells, ours err by 0.35 eV without bias for 29 common s–p semiconductors. They average 0.8 eV too high for 19 wide-gap insulators, and 0.9 too low for four copper(I) compounds. GPAW gives the levels and the discontinuity, and our own scripts find the band edges. Any check in JDFTx uses pseudopotentials from an atomic solver of our own, since it can't read GPAW's files."}, "structure": {"cell": {"a": 14.967, "c": 4.707}, "sites": [["Cd", "4h", 0.0108, 0.3244, 0.4862], ["Cd", "4h", 0.1067, 0.8536, 0.4889], ["Cd", "4h", 0.2459, 0.6387, 0.4981], ["Ge", "1a", 0, 0, 0], ["Ge", "4h", 0.1042, 0.514, 0.9999], ["Ge", "4h", 0.1916, 0.2832, 0.0001], ["Ge", "4h", 0.2166, 0.4228, 0.4982], ["Ge", "4h", 0.3553, 0.463, 0.9926], ["B", "4h", 0.0272, 0.185, 0.9605], ["B", "4h", 0.1185, 0.708, 0.9735], ["O", "2g", 0, 0.5, 0.1769], ["O", "4h", 0.0219, 0.0952, 0.7983], ["O", "4h", 0.0343, 0.1784, 0.2562], ["O", "4h", 0.0506, 0.7666, 0.848], ["O", "4h", 0.1019, 0.6183, 0.8302], ["O", "4h", 0.1066, 0.2278, 0.8145], ["O", "4h", 0.1128, 0.433, 0.731], ["O", "4h", 0.1216, 0.7068, 0.273], ["O", "4h", 0.1429, 0.3493, 0.2668], ["O", "4h", 0.1859, 0.52, 0.2682], ["O", "4h", 0.2053, 0.7382, 0.835], ["O", "4h", 0.2568, 0.3291, 0.7271], ["O", "4h", 0.2813, 0.5033, 0.7277], ["O", "4h", 0.3127, 0.3943, 0.2622], ["O", "4h", 0.3993, 0.5585, 0.1639]], "relaxed_in": "r²SCAN", "starting_structure": "a measured one from the Crystallography Open Database"}, "values": {"band_gap_in_GLLB-SC_in_eV": 4.13, "excess_of_the_least_direct_gap_over_the_band_gap_in_GLLB-SC_in_eV": 0.21}, "notes_on_the_results": {"notes": ["Band gap in GLLB-SC, by GPAW, on the structure that r²SCAN gave: 4.13 eV, indirect, from Z to Γ. The least direct gap is 4.34 eV, at Γ.", "The Kohn–Sham levels lie 3.03 eV apart, and the derivative discontinuity raises the empty ones by 1.11 eV.", "Band gap in r²SCAN itself, by our DFT code in the ground state: 2.70 eV, indirect, from R to Γ."]}, "run_times": {"this_calculation": ["GPAW, GLLB-SC ground state and band-edge search (95 atoms, 12 k-points): 6.6 h on 32 vCPUs (AMD EPYC)."]}}